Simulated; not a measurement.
{"formula": "ScNb2Al4", "space_group": "I4/mmm", "property": "relaxed structure and formation energy", "method": {"name": "r²SCAN", "program": "dft", "known_error": "On alloys and other crystals with few anions or none in our tests, it missed measured formation enthalpies by 0.05 eV per atom and volumes by 1.5% on average. Its competing phases and elements may have used any of our builds. Put on one zero, their energies agreed within 0.13 meV per atom in nine of ten, but about one magnetic run in fifty ended in another state."}, "notes": ["A learned potential took the relaxation's first steps, and DFT finished it. No distortion of lower symmetry was looked for, except any that an order of spins or orbitals brings, so the crystal may be unstable against one.", "The hull is built from a list of measured and predicted phases of these elements, in the same method. Most of those were relaxed by a learned potential and then loosely by DFT, which in a few left the potential's cell as it was.", "In our tests the cohesive energies of 22 transition metals missed by 0.4 eV per atom on average, and a compound carries its elements' errors in proportion.", "The states at the Fermi level are averaged over about 0.1 eV.", "The formation energy is relative to hcp Sc (ferromagnetic in r²SCAN, unlike the real metal; the moments lower that metal by about 40 meV per Sc atom), bcc Nb and fcc Al.", "Our list of phases has no other structure of this formula, so none was compared."], "structure": {"cell": {"a": 6.766, "c": 5.448}, "sites": [["Sc", "2a", 0, 0, 0], ["Nb", "4d", 0, 0.5, 0.25], ["Al", "8h", 0.3031, 0.3031, 0]], "relaxed_in": "r²SCAN", "before_relaxation": {"source": "a calculated one, made by putting other elements into a structure from the Materials Project or the Crystallography Open Database and relaxing it with the learned potential PET-OMat", "space_group": "I4/mmm", "cell": {"a": 6.786, "c": 5.492}, "sites": [["Sc", "2a", 0, 0, 0], ["Nb", "4d", 0, 0.5, 0.25], ["Al", "8h", 0.3018, 0.3018, 0]]}}, "values": {"formation_energy_eV_per_atom": -0.44, "energy_above_hull_meV_per_atom": 17, "cohesive_energy_eV_per_atom": 4.91, "band_gap_eV": 0.0, "states_at_fermi_level_per_eV_per_atom": 0.36, "unenhanced_sommerfeld_coefficient_mJ_per_K2_per_mol_of_atoms": 0.86, "density_g_per_cm3": 4.51, "volume_Å3_per_atom": 17.81, "magnetic_order": "none", "dimensions_of_bonding": 3, "is_polar": false, "nearest_neighbours_Å": {"Al–Al": 2.66, "Nb–Nb": 2.72, "Sc–Al": 2.9}, "neighbours": {"Sc": "12 Al (4 at 2.90 and 8 at 3.31 Å)", "Nb": "2 Nb at 2.72 Å and 8 Al at 2.80 Å", "Al": "4 Al (2 at 2.66 and 2 at 2.91 Å), 4 Nb at 2.80 Å and 3 Sc (1 at 2.90 and 2 at 3.31 Å)"}, "shortest_distances_of_other_pairs_Å": {"Sc–Nb": 3.65}, "lowest_mixture_of_other_formulas": [{"formula": "ScAl2", "space_group": "Fd-3m", "share_of_atoms": 0.429, "formation_energy_eV_per_atom": -0.53, "structure_is_from": "the Materials Project"}, {"formula": "Nb2Al", "space_group": "P4_2/mnm", "share_of_atoms": 0.343, "formation_energy_eV_per_atom": -0.349, "structure_is_from": "the Materials Project"}, {"formula": "NbAl3", "space_group": "I4/mmm", "share_of_atoms": 0.229, "formation_energy_eV_per_atom": -0.481, "structure_is_from": "the Materials Project"}], "energy_above_that_mixture_meV_per_atom": 17}, "notes_on_the_results": {"notes": ["The relaxed crystal is itself among the listed phases, one from Alexandria.", "No lower state came from starting with parallel or opposed spins."]}, "run_times": {"relaxation_and_ground_state": ["The learned potential PET-MAD, first guess at the structure, which DFT may not use (7 atoms): 11 s on 4 vCPUs (AMD EPYC).", "r²SCAN single point, 10 runs: from 6 s (7 atoms, 96 k-points, spin-polarised) to 17 s (14 atoms, 128 k-points, spin-polarised, light settings) on 4 vCPUs (AMD EPYC), summing to 95 s.", "r²SCAN single point (14 atoms, 128 k-points, spin-polarised, light settings): 8 s on 16 vCPUs (AMD EPYC).", "r²SCAN relaxation (7 atoms, 7×7×7 k-mesh, 5 steps): 10 s on 4 vCPUs (AMD EPYC).", "r²SCAN single point with band energies (7 atoms, 7×7×7 k-mesh, bands at 163 k-points): 10 s on 4 vCPUs (AMD EPYC).", "Together these used 11 vCPU-minutes."]}}